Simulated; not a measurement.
{"formula": "Cu4ZnSi", "space_group": "Cmcm", "property": "optical response and colour of a metal", "method": {"name": "r²SCAN", "program": "dft", "known_error": "In our tests on 21 metals, its reflectance near 633 nm missed the measured one by 4 percentage points in the median, but by 19 to 28 in copper, TiN and AuAl₂, and in an earlier test by 38 in VN."}, "notes": ["The spectrum is that of independent particles, without local fields or spin–orbit coupling. The free electrons' damping isn't calculated, but taken as 0.1 eV. The transitions between bands are smeared by 0.1 eV, and their lifetimes, which would smooth peaks and dips, are left out.", "A reflectance is a flat surface's at normal incidence, and the colour is that of its mirror reflection in daylight. They and ε are means over polarisations. The film is free-standing and has that mean ε, and the sunlight is AM1.5G. The sphere is far smaller than the wavelength, and a value for a range is a mean over photon energy.", "r²SCAN puts the filled d bands of Cu too high, so any transitions from them begin too low, in a true metal by some tenths of an eV.", "The lowest plasmon is taken as the first energy at which ε₁ rises through zero with an ε₂ under 2, or under 5 if that zero is sharp. The strongest peak of energy loss can lie far higher. Over 8 eV ε₁ often grazes zero, so the plasmon can be many eV wide, and another zero could have counted. Its energy hasn't been tested against measurement."], "structure": {"cell": {"a": 3.614, "b": 17.184, "c": 4.929}, "sites": [["Cu", "4a", 0, 0, 0], ["Cu", "4c", 0, 0.4258, 0.25], ["Cu", "8f", 0, 0.1469, 0.0018], ["Zn", "4c", 0, 0.273, 0.25], ["Si", "4c", 0, 0.5789, 0.25]], "relaxed_in": "r²SCAN", "starting_structure": "a calculated one from the Alexandria database"}, "values": {"unscreened_plasma_energy_of_free_electrons_eV": 6.86, "least_unscreened_plasma_energy_over_polarisations_eV": 5.84, "polarisation_of_plasmon_and_onset": "along a", "lowest_plasmon_eV": 15.73, "interband_onset_eV": null, "reflectance_percent": {"450 nm": 63, "550 nm": 64, "633 nm": 72, "650 nm": 74}, "permittivity_at_633_nm": {"ε1": -13, "ε2": 12}, "interband_ε2": {"0.5 eV": 117, "0.75 eV": 48, "1 eV": 30, "1.25 eV": 22, "1.5 eV": 15, "2 eV": 11, "3 eV": 7.7, "5 eV": 7.2}, "plasmonic_quality_−ε1/ε2_at_633_nm": 1.1, "colour_CIELAB": {"L*": 85, "a*": 4, "b*": 2, "C*": 4}, "sunlight_absorbed_by_an_opaque_piece_percent": 24, "daylight_through_a_10_nm_film_percent": 31, "width_of_hyperbolic_range_eV": 0.0, "absorption_of_a_small_sphere_in_water_um2_per_um3": {"400 to 700 nm": 21, "700 to 1350 nm": 2.4}, "mean_interband_ε2_from_800_to_2500_nm": 39}, "ground_state": {"method": "r²SCAN", "program": "dft", "energy_above_hull_meV_per_atom": 99, "magnetic_order": "none"}, "notes_on_the_results": {"notes": ["The free electrons' plasma energy is 6.86 eV (7.6 along a, 5.8 along b and 7.0 along c). The plasmon is given for light polarised along a, where the crystal conducts best. With the transitions between bands, the lowest plasmon lies at 15.73 eV, where that polarisation's ε₁ rises through zero and ε₂, with the free electrons' part, is 0.93.", "For light polarised along a, the ε₂ of the transitions between bands is already over 1 at 0.3 eV, the lowest energy that is looked at, so no onset is given. A clear window, in which it stays under 1 just above the plasmon, is looked for only where the plasmon lies under 5 eV.", "At 633 nm, depending on the polarisation, it reflects 76% along a, 75% along b and 66% along c, a contrast of 10 points.", "The absorption of a small sphere of it in water has no strong, clear peak between 0.5 and 5 eV, but rises to 73 μm² per μm³ by 5 eV. The sphere's plasmon needs ε₁ near −3.5 and a small ε₂."]}, "run_times": {"this_property": ["r²SCAN single point with independent-particle optics (12 atoms, 400 k-points, 144 bands, k·p interpolation between the k-points): 78 s on 4 vCPUs (AMD EPYC)."]}}